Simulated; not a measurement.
{"film": "amorphous In–Ga oxide (In:Ga = 2:1)", "defect": "one added H", "method": "Plane-wave PAW DFT in VASP 6.6.1, with the potentials In_d, Ga_d_GW, Zn, O and H, at 450 eV, in a periodic amorphous cell of about 72 metal atoms, made self-consistent at the one k-point (¼, ¼, ¼). Each run begins with a rough one in PBEsol, which in a charged cell gives a BRMIX warning, as it starts from neutral atoms. Every run is a single point at a structure that r²SCAN relaxed in our DFT code, in a cell that a learned potential had quenched. A defect's structure is a minimum from a search about one site. It needn't be the lowest there, nor its charge the stable one. The cell has one defect for about 100 O, and a uniform background cancels any charge. Its O are matched to the perfect film's by the least movement, which also names any vacant site, and a distance from the defect is from the nearest of that site and its H. r²SCAN and LAK are meta-GGAs, and HSE06 is a screened hybrid. A quadrupole coupling, as NMR sees it, is C_Q = eQV_zz/h, where V_zz is the largest principal value in size of the electric field gradient at the nucleus, with the atoms at rest and no spin. η is that tensor's asymmetry, from 0 to 1, and near 1 the sign of C_Q means little. Q is 2.85783 for ²H, −25.58 for ¹⁷O, 772 for ¹¹⁵In, 107 for ⁷¹Ga and 122 for ⁶⁷Zn, in mb (Pyykkö, Mol. Phys. 116, 1328, 2018), the last good to 8%. The cores are frozen, so their polarisation is left out. The atoms described are any H, any hydroxyl's O, the nearest metal to any H on metal and, where electrons are trapped, the nearby metal or pair of metals whose spheres gain most s electrons in r²SCAN. Beside an H, those must also match the metals that hold the electrons in our DFT code. If that leaves no O or no metal, the most changed one is added, which is that within 4 Å whose 1s level the defect moves most, up or down. In, Ga and Zn count as bonded to O within 2.65, 2.35 and 2.5 Å, and to H within 2.45, 2.2 and 2.25, and H to O within 1.3.", "film's_making": "The film is modelled by 8 cubic, periodic and stoichiometric cells of 180 atoms, with no surface and no hydrogen of their own. A learned potential cooled each from a melt, at 10 K/ps from 1,900 to 700 K, at no pressure. r²SCAN relaxed the cells to zero pressure, though a cube keeps a shear stress of about 1 GPa, and aged them: it put a vacancy (neutral, and +2) or a proton at each O, or a hydride beside each metal atom, relaxed, undid that and relaxed again, and kept any form that was over 0.04 eV lower with no O–O or metal–metal bond. A wider search can still find lower ones. A sputtered or ALD film isn't made so, and its structure may differ.", "known_errors": "Against PySCF's r²SCAN with all electrons in 11 small molecules, the gradients at In, Ga and Zn were on average 10 to 12% too small with the usual potentials, and 2 to 4% with semicore ones, which free the next s and p shells. With either they were about 4% too small at O, and 3% too large at H. In four cells of amorphous InGaZnO₄, semicore potentials raised In's by 10%, Ga's by 9% and Zn's by 4%. No value here is corrected for that. In five defects' cells with the usual potentials, a cutoff of 600 eV or four k-points moved an element's in r²SCAN by under 1% on average. No larger cell was tried, and no second code has repeated a film.", "lab_check": "Against seven measured couplings of Zn, Ga and O in crystalline oxides and hydroxides, r²SCAN's median miss was 20%, which misses our bar of 15%, LAK's 20% and HSE06's 18%. r²SCAN's were 20 to 26% too small at three Ga, 43% at the one Zn, and up to 17% too large at three O. With semicore potentials, which we tried afterwards, its median miss was 18%. We found none at In or H, or in a film.", "series": "Quadrupole couplings: added H atoms in amorphous In–Ga oxide (In:Ga = 2:1)", "cell": {"name": "cell 6, site 120", "atoms_with_no_defect": "In48 Ga24 O108", "side_Å": 13.28, "film's_density_g/cm³": 6.44}, "charge": "+1", "hydrogen_is": "a hydroxyl", "atoms_within_4_Å_of_the_defect_or_described_below,_by_their_numbers_in_this_cell,_xyz_in_Å": "H 180: 0.00 0.00 0.00; O 88: 0.36 0.68 0.63; O 141: -0.81 -1.39 -0.80; In 27: -0.20 -0.13 2.48; In 16: 2.30 1.02 -0.22; O 170: 1.48 0.12 -2.07; O 174: -1.97 1.67 -0.57; In 30: -2.67 -0.57 -0.40; O 165: -2.22 -0.85 1.71; In 35: -0.41 -0.79 -2.82; In 2: -0.55 3.00 0.13; O 171: 1.14 2.60 -1.26; O 177: 3.11 -0.74 0.48; O 120: 0.05 -2.21 2.41; In 42: -0.33 -3.42 -0.83; O 72: -2.52 -0.20 -2.64; O 175: 0.92 -2.62 -2.47; Ga 52: 1.23 1.88 -2.99; O 114: 1.66 0.30 3.36; O 173: -0.42 1.27 -3.64; O 160: -0.38 3.23 2.20", "nuclei": [{"nucleus": "²H of atom 180", "is": "a hydroxyl's H", "neighbours_(and_how_many_O_each_metal_has)": "nearest O at 0.992 and 1.80 Å; its O has In at 2.09 Å (5 O), In at 2.14 Å (6 O), In at 2.55 Å (6 O)", "C_Q_MHz": {"r²SCAN": 0.216, "LAK": 0.215, "HSE06": 0.217}, "η": {"r²SCAN": 0.08, "LAK": 0.08, "HSE06": 0.08}}, {"nucleus": "¹⁷O of atom 88", "is": "a hydroxyl's O", "neighbours_(and_how_many_O_each_metal_has)": "In at 2.09 Å (5 O), In at 2.14 Å (6 O), In at 2.55 Å (6 O); H at 0.992 Å", "from_the_defect_Å": 0.99, "in_the_perfect_film": "In at 2.02 Å (5 O), In at 2.04 Å (5 O), In at 2.14 Å (6 O)", "moved_from_there_Å": 0.34, "in_the_perfect_film_in_r²SCAN": {"C_Q_MHz": 5.82, "η": 0.39}, "C_Q_MHz": {"r²SCAN": 4.69, "LAK": -4.99, "HSE06": 4.81}, "η": {"r²SCAN": 0.99, "LAK": 0.87, "HSE06": 0.92}}, {"nucleus": "¹¹⁵In of atom 2", "is": "the most changed metal within 4 Å", "neighbours": "O at 2.07, 2.09, 2.16, 2.23, 2.37 and 2.55 Å; nearest metal Ga at 3.20 Å", "from_the_defect_Å": 3.06, "in_the_perfect_film": "O at 2.09, 2.11, 2.14, 2.18, 2.28 and 2.53 Å; nearest metal Ga at 3.26 Å", "moved_from_there_Å": 0.2, "in_the_perfect_film_in_r²SCAN": {"C_Q_MHz": -210, "η": 0.32}, "C_Q_MHz": {"r²SCAN": 299, "LAK": 297, "HSE06": 315}, "η": {"r²SCAN": 0.9, "LAK": 0.9, "HSE06": 0.9}}], "other_atoms_within_4_Å": {"columns": "the atom (and its neighbours), its distance from the defect in Å, C_Q in MHz in the perfect film in r²SCAN, the same here in r²SCAN, LAK and HSE06, and η here in r²SCAN", "rows": ["O 141 (In3) 1.80 4.31 2.71 -2.51 2.94 1.00", "In 27 (5 O) 2.49 -108 106 106 113 0.98", "In 16 (6 O, was 5 O) 2.53 208 285 282 297 0.41", "O 170 (In3Ga) 2.55 3.17 3.26 3.08 3.40 0.22", "O 174 (In3Ga) 2.65 2.19 2.47 2.33 2.55 0.77", "In 30 (6 O) 2.76 287 277 273 291 0.90", "O 165 (In3Ga) 2.93 1.65 1.99 1.91 2.08 0.23", "In 35 (6 O) 2.96 105 -90 -90 -94 0.66", "O 171 (In3Ga) 3.10 -3.15 2.87 2.77 2.92 0.96", "O 177 (In2Ga) 3.23 3.78 3.76 3.45 3.97 0.66", "O 120 (In2Ga) 3.27 3.26 3.02 2.74 3.22 0.32", "In 42 (5 O) 3.54 265 248 243 260 0.74", "O 72 (In4) 3.65 1.98 1.90 1.80 1.95 0.86", "O 175 (In3Ga) 3.72 -2.62 -2.22 -2.15 -2.28 0.65", "Ga 52 (5 O) 3.74 9.8 7.8 7.9 8.1 0.41", "O 114 (In3) 3.76 5.94 5.68 5.25 5.95 0.44", "O 173 (In3Ga) 3.87 1.63 1.59 1.46 1.73 0.60", "O 160 (In2Ga) 3.93 5.73 5.66 5.25 5.91 0.28"]}, "run_times": ["r²SCAN ground state, with core levels and field gradients, in VASP, 2 runs (180 to 181 atoms): 545 to 758 s each on 16 vCPUs (AMD EPYC, Intel Xeon).", "LAK ground state, with core levels and field gradients, in VASP (181 atoms): 1,063 s on 16 vCPUs (AMD EPYC).", "HSE06 ground state, with core levels and field gradients, in VASP (181 atoms): 3,407 s on 16 vCPUs (AMD EPYC)."]}